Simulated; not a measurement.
{"material": "amorphous SiO₂/largely crystalline HfO₂ with an oxide layer of 75% V and 25% Lu", "family": "dipole layers between amorphous silica and largely crystalline hafnia", "design": {"dopant": "Lu", "codopant": "V", "share": 75}, "added_cations_1e14_per_cm2": {"Lu": 1.81, "V": 5.44}, "method": "Learned potentials made this structure. NEP89 quenched the two films, and PET-MAD relaxed them, and then, with every mass set to 25 u, melted the middle of the stack at 5000 K, held it at 3200 K for 4.5 ps, cooled it to 1400 K in 9 ps and then to 100 K, and relaxed it. r²SCAN at 500 eV (PAW, Γ point, dipole correction) then relaxed it for up to 12 steps, towards 0.12 eV/Å. Atoms tagged 0 stayed where the potentials put them, and those tagged 2 moved as one body. The undoped stacks' and crystalline oxides' values were calculated beforehand in the DFT code, with the same PAW files. A threshold shift is the vacuum step of a blank, which is the same stack with a layer of HfO₂, less this stack's.", "check_against_measurements": "This method missed its check: for six elements, differences between mean shifts were 0.32 V off, where 0.25 was allowed and predicting no change gives 0.44. That supports a large change's direction, and not its size. The other quantities are unchecked. No measured shift was compared for Lu. No measured shift was compared for V.", "limits": "There is no silicon channel, gate metal or fixed charge, and the layer was put at the interface by hand. The potentials have no explicit long-range electrostatics. PET-MAD's energies favour large dipoles more than r²SCAN's do, so it probably exaggerates differences between layers. The slab's free faces can set its gap. The melt's height is fixed by an assumed volume for each oxide, which the added thickness mostly repeats.", "note": "This is one small glass. Its step scatters from glass to glass by 0.6 to 1.2 V, depending on the layer, so only the mean of many is a prediction. A state's shares are as the DFT code divides it among the atoms, and another division would give other shares.", "zero_of_the_shifts": "The blank only adds HfO₂ to HfO₂, which should shift nothing, yet its vacuum step lies 0.26 ± 0.05 V from that of the stack with no layer, for an unknown cause. So the zero of these shifts is unsure by about that much, and those from the blank were mostly more negative than the measured ones. This layer's mean shift is negative from the blank and positive from the stack with no layer, so the calculation doesn't show which way it moves a threshold.", "threshold_shift_of_all_cells_V": {"mean": -0.112, "standard_error": 0.066, "cells": 127, "mean_from_the_stack_with_no_layer": 0.15}, "r2SCAN": {"vacuum_step_hafnia_less_silica_eV": -1.084, "slab_gap_eV": 2.006, "highest_filled_state_shares": {"O": 0.95, "Si": 0.0, "Hf": 0.04, "V": 0.0, "Lu": 0.0}, "lowest_empty_state_shares": {"O": 0.27, "Si": 0.01, "Hf": 0.01, "V": 0.7, "Lu": 0.01}, "threshold_shift_V": -0.206, "largest_force_left_eV_per_angstrom": 0.087, "dopants": {"Lu": {"effective_coordination_number": 5.84, "oxygen_bond_angstrom": 2.237, "share_of_its_oxygens_on_Si": 0.08, "share_of_its_oxygens_on_Hf": 0.58}, "V": {"effective_coordination_number": 3.81, "oxygen_bond_angstrom": 1.718, "share_of_its_oxygens_on_Si": 0.23, "share_of_its_oxygens_on_Hf": 0.5}}, "Si_O_Si_bridges": 43, "oxygens_on_one_Si": 10, "O_O_bonds": 0}, "structure_from_the_learned_potentials": {"cell_angstrom": [10.5, 10.5, 30.0], "elements": "O Si O Si O O O Si Si Si Si O O O O O O O Si O O O O O O O O Si Si O O O Si Si Si Si O O O O O Si O Si Si O O Si O O O Si Si Si O O Si O O O O O O O O O O Si Si O O Si O O O Hf Hf O O O O Hf Hf O O Hf O O O Hf Hf O Hf O O O O O O Hf Hf Hf O Hf Hf O O O O O O O O O Hf Hf Hf O O O O Hf Hf O O O Hf O O Hf O Hf Hf O Hf O O O O Hf O O O O O V O V O V O Lu O O O O O O O V O O O O O V Lu O V O", "tags": "00011100100010000111001100100010110000110000111000011111110011111011111012211122112222122111112111222211121111111112222122222211112121212212222211111111111111111111111111", "positions_angstrom": [[5.39, 8.342, 5.983], [2.246, 3.444, 6.067], [2.34, 6.485, 8.051], [3.613, 8.893, 11.054], [9.078, 5.118, 10.878], [7.935, 9.742, 14.904], [1.194, 2.421, 5.35], [0.856, 8.887, 6.566], [7.724, 4.386, 10.31], [4.861, 2.137, 6.682], [2.404, 6.354, 6.422], [0.125, 1.775, 7.675], [9.377, 9.994, 10.68], [1.341, 10.381, 6.128], [5.27, 7.155, 8.299], [6.27, 3.005, 6.694], [5.158, 4.375, 8.542], [3.161, 3.843, 9.972], [2.176, 1.101, 11.156], [5.676, 6.248, 13.521], [3.773, 2.955, 5.775], [7.704, 4.504, 8.578], [7.72, 1.642, 14.882], [3.935, 4.737, 12.279], [3.962, 6.274, 6.054], [1.108, 8.76, 8.163], [2.5, 8.081, 10.216], [6.443, 4.4, 7.546], [5.823, 9.786, 6.597], [7.312, 9.922, 6.008], [7.029, 0.452, 10.12], [1.628, 7.661, 5.827], [5.526, 4.967, 12.563], [6.613, 1.686, 11.067], [0.986, 2.712, 8.655], [5.941, 8.342, 9.154], [6.418, 5.698, 6.554], [5.719, 9.681, 8.226], [3.371, 0.013, 10.939], [10.054, 8.806, 12.875], [4.353, 1.982, 8.233], [0.433, 1.247, 6.171], [5.031, 0.62, 6.124], [8.786, 10.09, 6.561], [10.054, 10.236, 12.11], [5.084, 8.518, 10.506], [0.967, 6.626, 13.398], [1.553, 7.498, 9.065], [9.752, 8.802, 6.298], [9.444, 0.815, 5.709], [1.853, 4.984, 5.732], [2.73, 3.945, 11.533], [0.133, 5.106, 10.38], [6.71, 7.314, 14.24], [9.297, 0.739, 13.12], [2.596, 2.404, 12.054], [8.964, 0.498, 14.701], [5.264, 2.459, 10.57], [0.121, 3.906, 9.302], [8.699, 10.322, 8.176], [7.517, 8.4, 9.546], [6.452, 5.029, 11.192], [5.978, 3.685, 13.555], [0.414, 6.584, 9.774], [1.581, 1.678, 9.763], [2.088, 3.343, 7.666], [1.266, 4.698, 11.513], [8.162, 9.921, 9.63], [4.473, 3.153, 9.338], [7.767, 2.83, 10.797], [6.378, 1.082, 12.542], [5.295, 6.881, 6.697], [1.419, 3.519, 18.035], [7.744, 0.657, 24.646], [7.416, 9.407, 22.833], [7.176, 5.888, 20.129], [5.413, 9.233, 20.253], [1.045, 7.752, 21.019], [10.184, 0.662, 24.595], [4.887, 9.413, 22.637], [0.826, 3.882, 15.178], [1.562, 9.551, 20.091], [1.053, 4.157, 23.122], [2.493, 4.155, 24.648], [4.934, 7.661, 24.595], [8.889, 5.907, 24.222], [8.846, 4.667, 20.218], [7.744, 4.157, 24.65], [2.166, 2.407, 22.834], [1.53, 2.67, 19.88], [7.136, 9.066, 17.332], [9.793, 2.392, 16.873], [8.647, 2.515, 20.545], [5.769, 0.599, 21.05], [2.494, 0.656, 24.648], [4.716, 5.797, 16.514], [7.702, 6.9, 18.153], [1.46, 0.805, 20.966], [7.416, 2.408, 22.835], [3.638, 5.906, 24.223], [3.639, 9.405, 24.222], [6.303, 4.158, 23.123], [6.073, 5.134, 18.592], [10.44, 6.032, 20.519], [8.746, 9.333, 20.826], [2.166, 9.407, 22.833], [3.483, 9.337, 19.687], [7.314, 9.448, 19.449], [8.778, 7.237, 20.645], [0.946, 4.228, 20.944], [9.216, 8.992, 17.332], [6.349, 4.099, 21.025], [1.613, 10.408, 18.096], [9.657, 5.149, 16.601], [5.261, 2.431, 20.425], [1.052, 0.657, 23.122], [8.89, 2.407, 24.223], [10.184, 4.162, 24.592], [10.138, 2.414, 22.638], [10.075, 1.943, 19.361], [7.744, 7.657, 24.647], [1.054, 7.657, 23.12], [8.889, 9.407, 24.222], [2.493, 7.655, 24.646], [10.138, 9.416, 22.636], [10.137, 5.916, 22.636], [6.198, 0.162, 14.301], [8.46, 0.731, 21.268], [0.425, 6.6, 18.684], [10.107, 0.39, 17.67], [2.166, 5.905, 22.833], [9.59, 7.036, 17.395], [6.303, 7.657, 23.122], [7.921, 0.595, 17.522], [6.303, 0.656, 23.121], [3.453, 2.87, 20.001], [7.416, 5.906, 22.836], [10.185, 7.662, 24.593], [10.121, 9.722, 19.523], [3.639, 2.406, 24.224], [4.888, 2.412, 22.639], [4.934, 4.161, 24.595], [4.934, 0.658, 24.594], [4.887, 5.915, 22.638], [10.335, 7.447, 15.5], [3.676, 9.02, 14.222], [7.146, 4.78, 15.847], [6.209, 5.829, 16.998], [6.127, 2.65, 16.51], [6.429, 1.534, 17.67], [5.779, 10.481, 16.427], [3.833, 9.883, 17.518], [6.146, 7.518, 20.98], [6.692, 7.446, 15.925], [5.361, 8.609, 18.256], [3.534, 8.334, 12.57], [1.046, 0.267, 11.929], [4.956, 1.099, 18.558], [3.836, 8.457, 15.783], [0.582, 8.073, 14.067], [10.238, 0.308, 15.622], [5.86, 8.72, 13.854], [7.067, 2.382, 19.214], [1.866, 9.135, 14.389], [8.567, 3.818, 13.905], [7.218, 3.427, 14.74], [9.821, 5.492, 14.402], [4.098, 0.142, 14.251], [0.267, 3.73, 16.736], [8.18, 6.805, 13.882]]}, "structure_after_r2SCAN": {"cell_angstrom": [10.5, 10.5, 30.0], "elements": "O Si O Si O O O Si Si Si Si O O O O O O O Si O O O O O O O O Si Si O O O Si Si Si Si O O O O O Si O Si Si O O Si O O O Si Si Si O O Si O O O O O O O O O O Si Si O O Si O O O Hf Hf O O O O Hf Hf O O Hf O O O Hf Hf O Hf O O O O O O Hf Hf Hf O Hf Hf O O O O O O O O O Hf Hf Hf O O O O Hf Hf O O O Hf O O Hf O Hf Hf O Hf O O O O Hf O O O O O V O V O V O Lu O O O O O O O V O O O O O V Lu O V O", "tags": "00011100100010000111001100100010110000110000111000011111110011111011111012211122112222122111112111222211121111111112222122222211112121212212222211111111111111111111111111", "positions_angstrom": [[5.39, 8.342, 5.983], [2.246, 3.444, 6.067], [2.34, 6.485, 8.051], [3.606, 8.919, 11.034], [9.081, 5.15, 10.874], [7.904, 9.93, 14.78], [1.194, 2.421, 5.35], [0.856, 8.887, 6.566], [7.719, 4.436, 10.296], [4.861, 2.137, 6.682], [2.404, 6.354, 6.422], [0.125, 1.775, 7.675], [9.377, 10.087, 10.634], [1.341, 10.381, 6.128], [5.27, 7.155, 8.299], [6.27, 3.005, 6.694], [5.158, 4.375, 8.542], [3.14, 3.88, 9.952], [2.206, 1.145, 11.146], [5.651, 6.411, 13.41], [3.773, 2.955, 5.775], [7.704, 4.504, 8.578], [7.7, 1.828, 14.787], [3.924, 4.83, 12.229], [3.962, 6.274, 6.054], [1.108, 8.76, 8.163], [2.495, 8.101, 10.204], [6.443, 4.4, 7.546], [5.823, 9.786, 6.597], [7.312, 9.922, 6.008], [7.012, 0.511, 10.074], [1.628, 7.661, 5.827], [5.509, 5.09, 12.507], [6.609, 1.754, 11.013], [0.986, 2.712, 8.655], [5.941, 8.342, 9.154], [6.418, 5.698, 6.554], [5.719, 9.681, 8.226], [3.381, 0.039, 10.925], [9.973, 9.001, 12.878], [4.353, 1.982, 8.233], [0.433, 1.247, 6.171], [5.031, 0.62, 6.124], [8.786, 10.09, 6.561], [10.032, 10.392, 12.056], [5.074, 8.525, 10.498], [0.984, 6.866, 13.225], [1.553, 7.498, 9.065], [9.752, 8.802, 6.298], [9.444, 0.815, 5.709], [1.853, 4.984, 5.732], [2.731, 3.995, 11.517], [0.132, 5.114, 10.369], [6.668, 7.491, 14.136], [9.266, 0.959, 12.983], [2.627, 2.451, 12.035], [8.925, 0.693, 14.56], [5.248, 2.514, 10.553], [0.121, 3.906, 9.302], [8.699, 10.322, 8.176], [7.51, 8.431, 9.571], [6.451, 5.111, 11.144], [5.969, 3.833, 13.504], [0.407, 6.589, 9.759], [1.616, 1.696, 9.745], [2.088, 3.343, 7.666], [1.251, 4.72, 11.513], [8.14, 9.96, 9.622], [4.444, 3.17, 9.322], [7.768, 2.885, 10.773], [6.372, 1.187, 12.483], [5.295, 6.881, 6.697], [1.4, 3.846, 17.851], [7.675, 1.008, 24.468], [7.347, 9.758, 22.655], [7.089, 6.227, 19.99], [5.34, 9.581, 20.113], [0.973, 8.085, 20.837], [10.116, 1.013, 24.417], [4.818, 9.765, 22.458], [0.871, 4.182, 14.989], [1.506, 9.879, 19.94], [0.985, 4.508, 22.944], [2.424, 4.507, 24.47], [4.865, 8.013, 24.417], [8.821, 6.258, 24.044], [8.76, 5.009, 20.064], [7.675, 4.508, 24.472], [2.098, 2.758, 22.656], [1.47, 3.004, 19.708], [7.087, 9.309, 17.234], [9.85, 2.599, 16.635], [8.63, 2.854, 20.391], [5.717, 0.952, 20.879], [2.425, 1.007, 24.47], [4.577, 6.019, 16.364], [7.618, 7.152, 18.043], [1.39, 1.142, 20.789], [7.347, 2.76, 22.656], [3.57, 6.258, 24.045], [3.57, 9.757, 24.043], [6.235, 4.51, 22.945], [5.9, 5.47, 18.497], [10.352, 6.37, 20.355], [8.687, 9.672, 20.667], [2.097, 9.758, 22.655], [3.424, 9.688, 19.544], [7.24, 9.771, 19.302], [8.702, 7.582, 20.508], [0.879, 4.562, 20.756], [9.164, 9.202, 17.19], [6.273, 4.438, 20.855], [1.57, 10.688, 17.935], [9.599, 5.333, 16.416], [5.207, 2.775, 20.258], [0.984, 1.008, 22.944], [8.821, 2.759, 24.045], [10.116, 4.514, 24.414], [10.07, 2.766, 22.46], [10.023, 2.287, 19.173], [7.676, 8.008, 24.469], [0.985, 8.009, 22.942], [8.82, 9.758, 24.044], [2.425, 8.007, 24.468], [10.069, 9.768, 22.458], [10.068, 6.267, 22.458], [6.163, 0.343, 14.243], [8.39, 1.075, 21.102], [0.308, 6.879, 18.501], [10.069, 0.631, 17.502], [2.097, 6.257, 22.655], [9.477, 7.232, 17.21], [6.234, 8.008, 22.944], [7.904, 0.861, 17.403], [6.234, 1.008, 22.943], [3.396, 3.149, 19.795], [7.348, 6.258, 22.658], [10.116, 8.014, 24.414], [10.06, 10.059, 19.366], [3.57, 2.758, 24.046], [4.82, 2.764, 22.461], [4.865, 4.512, 24.416], [4.866, 1.01, 24.416], [4.818, 6.267, 22.46], [10.371, 7.613, 15.378], [3.693, 9.188, 14.143], [7.018, 5.018, 15.77], [6.058, 6.097, 16.885], [6.11, 2.878, 16.365], [6.416, 1.795, 17.568], [5.753, 10.718, 16.328], [3.781, 10.157, 17.376], [6.074, 7.866, 20.82], [6.63, 7.65, 15.818], [5.29, 8.857, 18.131], [3.5, 8.383, 12.554], [1.05, 0.342, 11.903], [4.924, 1.366, 18.406], [3.825, 8.645, 15.704], [0.605, 8.284, 13.973], [10.209, 0.474, 15.463], [5.818, 8.896, 13.756], [7.025, 2.704, 19.048], [1.876, 9.352, 14.308], [8.552, 4.029, 13.898], [7.191, 3.636, 14.723], [9.852, 5.7, 14.202], [4.072, 0.32, 14.149], [0.272, 3.979, 16.535], [8.144, 6.991, 13.793]]}, "run_times": ["melt and quench of 2 cells with the learned potential PET-MAD, 64 runs (170 atoms): 2,165 to 5,495 s each on 4 vCPUs (AMD EPYC, Intel Xeon).", "r²SCAN relaxation, 128 runs (170 atoms): 115 to 897 s each on 16 vCPUs (AMD EPYC, Intel Xeon).", "HSE06 single point, 4 runs (170 atoms): 672 to 1,406 s each on 16 vCPUs (AMD EPYC, Intel Xeon)."]}